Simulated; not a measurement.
{"material": "amorphous Sc₀.₉Sr₀.₁O₁.₄₅ on 4H-SiC", "family": "amorphous insulators on GaN and silicon carbide", "design": {"channel": "4H-SiC", "host": "Sc", "guest": "Sr", "share": 0.1, "nitrogen": 0}, "what": "one periodic stack of amorphous Sc₀.₉Sr₀.₁O₁.₄₅ and 4H-SiC(0001), with two interfaces", "formula": "Sc36Sr4C120H24O70Si120", "method": "Quenched from the melt with the learned potential PET-MAD, and partly relaxed in r²SCAN with the channel's inner planes held. The barriers use this stack's line-up, HSE06 edges for the channel, and dielectric-dependent PBE0 edges for the vibrating glass. The channel is two mirrored halves, whose backs are capped with hydrogen and face each other across a gap.", "check_against_measurements": {"summary": "Barriers for holes were compared with 18 photoemission values from three groups, mostly of simple oxides on GaN. A change of insulator within one group's values was 0.63 eV off, against 1.03 eV for predicting no change, but among the metal oxides alone it was hardly better than predicting no change. Barriers for electrons failed the same check (1.6 eV off, no better than no change), and oxynitrides, the interface's own dipole and the other properties are unchecked.", "properties": {"barrier for holes": {"bar": "missed, with an error in a change of 0.63 eV, where 0.5 was allowed and predicting no change gives 1.03", "least_change_taken_as_resolved": "0.65 eV"}}, "failed": {"barrier for electrons": "an error in a change of 1.63 eV, against a bar of 0.50 and 1.60 for predicting no change"}}, "known_limit": "Against 12 measured cases on GaN and SiC, ten of this method's conduction edges were within about 0.8 eV, as often high as low. MgO's was about 3 eV too low, and that of an oxide of Al and Ti 1.5 eV too high. So a change in the barrier for electrons between insulators was no better than predicting none.", "caveats": ["By our own rule, a cell is partly crystallised if its cations' strongest Bragg peak is over half a perfect crystal's. Glassy ones have 0.15 to 0.4 of it, and some lie between.", "The hybrid's gaps of these glasses can miss those of real films by about 2 eV either way. Silica's is 9.9 eV against a measured 8.9 (Afanas'ev and Stesmans, 2000), and MgO's barriers on GaN are 2.3 eV for holes and 0.1 for electrons, against a measured 1.2 and 2.8 (Supardan and colleagues, 2019)."], "quench_ps": 13.8, "partly_crystallised": false, "strongest_bragg_peak_of_the_cations": 0.257, "barriers_ev": {"electrons": 0.386, "holes": 2.389}, "r2scan_gap_at_one_k_point_ev": 2.5, "largest_force_left_ev_angstrom": 0.073, "structure_from_learned_potential": {"lattice_angstrom": [[9.228, 5.328, 0.0], [-9.228, 5.328, 0.0], [0.0, 0.0, 45.647]], "sites_fractional": [["Si", 0.9999, 0.5025, 0.6005], ["Si", 0.1675, 0.8353, 0.6006], ["Si", 0.9956, 0.9997, 0.6013], ["Si", 0.1653, 0.3361, 0.6015], ["Si", 0.3329, 0.6685, 0.6004], ["Si", 0.3326, 0.166, 0.6017], ["Si", 0.4955, 0.4982, 0.6007], ["Si", 0.6638, 0.8345, 0.5977], ["Si", 0.4996, 0.0013, 0.5998], ["Si", 0.6638, 0.3329, 0.6006], ["Si", 0.828, 0.6674, 0.6022], ["Si", 0.8344, 0.1718, 0.5998], ["C", 0.1664, 0.6683, 0.5868], ["C", 0.3331, 0.0012, 0.5866], ["C", 0.1651, 0.1676, 0.5883], ["C", 0.3308, 0.5008, 0.5869], ["C", 0.4968, 0.8344, 0.5859], ["C", 0.4975, 0.3327, 0.5869], ["C", 0.6634, 0.6654, 0.5864], ["C", 0.8329, 0.0031, 0.5862], ["C", 0.6657, 0.1674, 0.5864], ["C", 0.8317, 0.5018, 0.5878], ["C", 0.9979, 0.8332, 0.5879], ["C", 0.001, 0.3366, 0.5864], ["Si", 0.1666, 0.6669, 0.5453], ["Si", 0.3333, 0.0004, 0.5453], ["Si", 0.1664, 0.1669, 0.546], ["Si", 0.3326, 0.5, 0.5454], ["Si", 0.4989, 0.8334, 0.5448], ["Si", 0.4993, 0.333, 0.5455], ["Si", 0.6662, 0.6658, 0.5452], ["Si", 0.8338, 0.0009, 0.545], ["Si", 0.6664, 0.1667, 0.5451], ["Si", 0.833, 0.5006, 0.5458], ["Si", 0.9994, 0.8331, 0.5459], ["Si", 0.0005, 0.3341, 0.5452], ["C", 0.1667, 0.5, 0.5315], ["C", 0.3333, 0.8333, 0.5315], ["C", 0.1667, 1.0, 0.5315], ["C", 0.3333, 0.3333, 0.5315], ["C", 0.5, 0.6667, 0.5315], ["C", 0.5, 0.1667, 0.5315], ["C", 0.6667, 0.5, 0.5315], ["C", 0.8333, 0.8333, 0.5315], ["C", 0.6667, 1.0, 0.5315], ["C", 0.8333, 0.3333, 0.5315], ["C", 0.0, 0.6667, 0.5315], ["C", 0.0, 0.1667, 0.5315], ["Si", 0.1667, 0.5, 0.49], ["Si", 0.3333, 0.8333, 0.49], ["Si", 0.1667, 1.0, 0.49], ["Si", 0.3333, 0.3333, 0.49], ["Si", 0.5, 0.6667, 0.49], ["Si", 0.5, 0.1667, 0.49], ["Si", 0.6667, 0.5, 0.49], ["Si", 0.8333, 0.8333, 0.49], ["Si", 0.6667, 1.0, 0.49], ["Si", 0.8333, 0.3333, 0.49], ["Si", 0.0, 0.6667, 0.49], ["Si", 0.0, 0.1667, 0.49], ["C", 0.1667, 0.6667, 0.4762], ["C", 0.3333, 0.0, 0.4762], ["C", 0.1667, 0.1667, 0.4762], ["C", 0.3333, 0.5, 0.4762], ["C", 0.5, 0.8333, 0.4762], ["C", 0.5, 0.3333, 0.4762], ["C", 0.6667, 0.6667, 0.4762], ["C", 0.8333, 0.0, 0.4762], ["C", 0.6667, 0.1667, 0.4762], ["C", 0.8333, 0.5, 0.4762], ["C", 0.0, 0.8333, 0.4762], ["C", 0.0, 0.3333, 0.4762], ["Si", 0.1667, 0.6667, 0.4349], ["Si", 0.3333, 0.0, 0.4349], ["Si", 0.1667, 0.1667, 0.4349], ["Si", 0.3333, 0.5, 0.4349], ["Si", 0.5, 0.8333, 0.4349], ["Si", 0.5, 0.3333, 0.4349], ["Si", 0.6667, 0.6667, 0.4349], ["Si", 0.8333, 0.0, 0.4349], ["Si", 0.6667, 0.1667, 0.4349], ["Si", 0.8333, 0.5, 0.4349], ["Si", 0.0, 0.8333, 0.4349], ["Si", 0.0, 0.3333, 0.4349], ["C", 1.0, 0.5, 0.4212], ["C", 0.1667, 0.8333, 0.4212], ["C", 0.0, 0.0, 0.4212], ["C", 0.1667, 0.3333, 0.4212], ["C", 0.3333, 0.6667, 0.4212], ["C", 0.3333, 0.1667, 0.4212], ["C", 0.5, 0.5, 0.4212], ["C", 0.6667, 0.8333, 0.4212], ["C", 0.5, 1.0, 0.4212], ["C", 0.6667, 0.3333, 0.4212], ["C", 0.8333, 0.6667, 0.4212], ["C", 0.8333, 0.1667, 0.4212], ["Si", 1.0, 0.5, 0.3797], ["Si", 0.1667, 0.8333, 0.3797], ["Si", 0.0, 0.0, 0.3797], ["Si", 0.1667, 0.3333, 0.3797], ["Si", 0.3333, 0.6667, 0.3797], ["Si", 0.3333, 0.1667, 0.3797], ["Si", 0.5, 0.5, 0.3797], ["Si", 0.6667, 0.8333, 0.3797], ["Si", 0.5, 1.0, 0.3797], ["Si", 0.6667, 0.3333, 0.3797], ["Si", 0.8333, 0.6667, 0.3797], ["Si", 0.8333, 0.1667, 0.3797], ["C", 0.1667, 0.6667, 0.3659], ["C", 0.3333, 0.0, 0.3659], ["C", 0.1667, 0.1667, 0.3659], ["C", 0.3333, 0.5, 0.3659], ["C", 0.5, 0.8333, 0.3659], ["C", 0.5, 0.3333, 0.3659], ["C", 0.6667, 0.6667, 0.3659], ["C", 0.8333, 0.0, 0.3659], ["C", 0.6667, 0.1667, 0.3659], ["C", 0.8333, 0.5, 0.3659], ["C", 0.0, 0.8333, 0.3659], ["C", 0.0, 0.3333, 0.3659], ["H", 0.1667, 0.6667, 0.3425], ["H", 0.3333, 0.0, 0.3425], ["H", 0.1667, 0.1667, 0.3425], ["H", 0.3333, 0.5, 0.3425], ["H", 0.5, 0.8333, 0.3425], ["H", 0.5, 0.3333, 0.3425], ["H", 0.6667, 0.6667, 0.3425], ["H", 0.8333, 0.0, 0.3425], ["H", 0.6667, 0.1667, 0.3425], ["H", 0.8333, 0.5, 0.3425], ["H", 0.0, 0.8333, 0.3425], ["H", 0.0, 0.3333, 0.3425], ["Si", 1.0, 0.4994, 0.0006], ["Si", 0.1679, 0.8362, 0.9994], ["Si", 0.001, 0.0009, 0.9987], ["Si", 0.1707, 0.3367, 0.0002], ["Si", 0.337, 0.6688, 0.9995], ["Si", 0.3357, 0.1713, 0.9975], ["Si", 0.5048, 0.506, 0.9988], ["Si", 0.6692, 0.8397, 0.9994], ["Si", 0.5001, 0.0018, 0.9998], ["Si", 0.6681, 0.3321, 0.9997], ["Si", 0.8363, 0.67, 0.0011], ["Si", 0.8389, 0.1681, 0.0003], ["C", 0.1679, 0.6685, 0.0131], ["C", 0.3341, 0.0039, 0.0127], ["C", 0.1689, 0.1684, 0.0127], ["C", 0.337, 0.5025, 0.0136], ["C", 0.5011, 0.836, 0.0137], ["C", 0.5014, 0.3359, 0.0125], ["C", 0.669, 0.6713, 0.0132], ["C", 0.8364, 0.0017, 0.014], ["C", 0.6691, 0.1663, 0.0136], ["C", 0.8341, 0.5007, 0.0141], ["C", 0.003, 0.836, 0.0139], ["C", 0.0035, 0.3355, 0.0139], ["Si", 0.1669, 0.6672, 0.0548], ["Si", 0.3333, 0.001, 0.0546], ["Si", 0.1673, 0.1668, 0.0545], ["Si", 0.3341, 0.5004, 0.0549], ["Si", 0.5002, 0.8339, 0.0549], ["Si", 0.4997, 0.3336, 0.0544], ["Si", 0.6667, 0.6674, 0.0549], ["Si", 0.8338, 0.0001, 0.055], ["Si", 0.667, 0.1663, 0.055], ["Si", 0.8334, 0.5, 0.0552], ["Si", 0.0007, 0.834, 0.0551], ["Si", 0.0006, 0.3336, 0.0553], ["C", 0.1667, 0.5, 0.0688], ["C", 0.3333, 0.8333, 0.0688], ["C", 0.1667, 1.0, 0.0688], ["C", 0.3333, 0.3333, 0.0688], ["C", 0.5, 0.6667, 0.0688], ["C", 0.5, 0.1667, 0.0688], ["C", 0.6667, 0.5, 0.0688], ["C", 0.8333, 0.8333, 0.0688], ["C", 0.6667, 1.0, 0.0688], ["C", 0.8333, 0.3333, 0.0688], ["C", 0.0, 0.6667, 0.0688], ["C", 0.0, 0.1667, 0.0688], ["Si", 0.1667, 0.5, 0.1103], ["Si", 0.3333, 0.8333, 0.1103], ["Si", 0.1667, 1.0, 0.1103], ["Si", 0.3333, 0.3333, 0.1103], ["Si", 0.5, 0.6667, 0.1103], ["Si", 0.5, 0.1667, 0.1103], ["Si", 0.6667, 0.5, 0.1103], ["Si", 0.8333, 0.8333, 0.1103], ["Si", 0.6667, 1.0, 0.1103], ["Si", 0.8333, 0.3333, 0.1103], ["Si", 0.0, 0.6667, 0.1103], ["Si", 0.0, 0.1667, 0.1103], ["C", 0.1667, 0.6667, 0.1241], ["C", 0.3333, 0.0, 0.1241], ["C", 0.1667, 0.1667, 0.1241], ["C", 0.3333, 0.5, 0.1241], ["C", 0.5, 0.8333, 0.1241], ["C", 0.5, 0.3333, 0.1241], ["C", 0.6667, 0.6667, 0.1241], ["C", 0.8333, 0.0, 0.1241], ["C", 0.6667, 0.1667, 0.1241], ["C", 0.8333, 0.5, 0.1241], ["C", 0.0, 0.8333, 0.1241], ["C", 0.0, 0.3333, 0.1241], ["Si", 0.1667, 0.6667, 0.1655], ["Si", 0.3333, 0.0, 0.1655], ["Si", 0.1667, 0.1667, 0.1655], ["Si", 0.3333, 0.5, 0.1655], ["Si", 0.5, 0.8333, 0.1655], ["Si", 0.5, 0.3333, 0.1655], ["Si", 0.6667, 0.6667, 0.1655], ["Si", 0.8333, 0.0, 0.1655], ["Si", 0.6667, 0.1667, 0.1655], ["Si", 0.8333, 0.5, 0.1655], ["Si", 0.0, 0.8333, 0.1655], ["Si", 0.0, 0.3333, 0.1655], ["C", 1.0, 0.5, 0.1792], ["C", 0.1667, 0.8333, 0.1792], ["C", 0.0, 0.0, 0.1792], ["C", 0.1667, 0.3333, 0.1792], ["C", 0.3333, 0.6667, 0.1792], ["C", 0.3333, 0.1667, 0.1792], ["C", 0.5, 0.5, 0.1792], ["C", 0.6667, 0.8333, 0.1792], ["C", 0.5, 1.0, 0.1792], ["C", 0.6667, 0.3333, 0.1792], ["C", 0.8333, 0.6667, 0.1792], ["C", 0.8333, 0.1667, 0.1792], ["Si", 1.0, 0.5, 0.2206], ["Si", 0.1667, 0.8333, 0.2206], ["Si", 0.0, 0.0, 0.2206], ["Si", 0.1667, 0.3333, 0.2206], ["Si", 0.3333, 0.6667, 0.2206], ["Si", 0.3333, 0.1667, 0.2206], ["Si", 0.5, 0.5, 0.2206], ["Si", 0.6667, 0.8333, 0.2206], ["Si", 0.5, 1.0, 0.2206], ["Si", 0.6667, 0.3333, 0.2206], ["Si", 0.8333, 0.6667, 0.2206], ["Si", 0.8333, 0.1667, 0.2206], ["C", 0.1667, 0.6667, 0.2345], ["C", 0.3333, 0.0, 0.2345], ["C", 0.1667, 0.1667, 0.2345], ["C", 0.3333, 0.5, 0.2345], ["C", 0.5, 0.8333, 0.2345], ["C", 0.5, 0.3333, 0.2345], ["C", 0.6667, 0.6667, 0.2345], ["C", 0.8333, 0.0, 0.2345], ["C", 0.6667, 0.1667, 0.2345], ["C", 0.8333, 0.5, 0.2345], ["C", 0.0, 0.8333, 0.2345], ["C", 0.0, 0.3333, 0.2345], ["H", 0.1667, 0.6667, 0.2579], ["H", 0.3333, 0.0, 0.2579], ["H", 0.1667, 0.1667, 0.2579], ["H", 0.3333, 0.5, 0.2579], ["H", 0.5, 0.8333, 0.2579], ["H", 0.5, 0.3333, 0.2579], ["H", 0.6667, 0.6667, 0.2579], ["H", 0.8333, 0.0, 0.2579], ["H", 0.6667, 0.1667, 0.2579], ["H", 0.8333, 0.5, 0.2579], ["H", 0.0, 0.8333, 0.2579], ["H", 0.0, 0.3333, 0.2579], ["Sc", 0.9757, 0.8405, 0.9348], ["Sc", 0.3076, 0.4227, 0.8014], ["O", 0.6584, 0.3242, 0.6362], ["O", 0.0062, 0.2237, 0.7007], ["Sc", 0.1746, 0.6507, 0.9399], ["O", 0.4806, 0.4869, 0.6363], ["O", 0.571, 0.938, 0.7314], ["O", 0.7052, 0.0136, 0.6791], ["Sc", 0.8204, 0.5003, 0.9422], ["Sc", 0.5214, 0.8396, 0.6644], ["Sc", 0.1412, 0.781, 0.8832], ["O", 0.6082, 0.8882, 0.9099], ["Sr", 0.5788, 0.6894, 0.7371], ["Sc", 0.5838, 0.7224, 0.8183], ["Sc", 0.3438, 0.8191, 0.7288], ["O", 0.9981, 0.9906, 0.9633], ["O", 0.378, 0.0048, 0.7558], ["O", 0.4225, 0.5333, 0.9069], ["Sc", 0.6726, 0.1767, 0.6625], ["O", 0.1645, 0.7506, 0.8022], ["O", 0.1637, 0.3439, 0.6381], ["O", 0.6664, 0.8539, 0.9638], ["O", 0.0593, 0.966, 0.7519], ["O", 0.7954, 0.426, 0.8555], ["Sc", 0.8219, 0.0455, 0.7147], ["O", 0.6765, 0.3311, 0.9645], ["O", 0.1581, 0.9616, 0.9072], ["O", 0.5146, 0.8281, 0.8452], ["O", 0.3063, 0.8146, 0.912], ["O", 0.4959, 0.0076, 0.9635], ["O", 0.9889, 0.6614, 0.9155], ["O", 0.2671, 0.3604, 0.8427], ["Sc", 0.7827, 0.6176, 0.8789], ["O", 0.8424, 0.195, 0.6354], ["O", 0.1756, 0.339, 0.9639], ["O", 0.7613, 0.8398, 0.7946], ["O", 0.504, 0.0023, 0.6367], ["O", 0.3387, 0.8232, 0.685], ["O", 0.977, 0.6544, 0.6918], ["Sc", 0.0206, 0.8341, 0.7166], ["Sc", 0.3496, 0.5158, 0.6649], ["Sc", 0.3383, 0.0045, 0.6652], ["Sc", 0.5609, 0.1219, 0.7349], ["O", 0.0131, 0.4441, 0.7436], ["O", 0.159, 0.2951, 0.7705], ["O", 0.1706, 0.2706, 0.9048], ["Sc", 0.8869, 0.7837, 0.8184], ["O", 0.3389, 0.1779, 0.9605], ["O", 0.3447, 0.6272, 0.802], ["Sr", 0.6298, 0.4661, 0.6734], ["Sc", 0.4746, 0.9118, 0.8833], ["O", 0.7844, 0.7509, 0.9111], ["O", 0.8576, 0.1105, 0.7581], ["Sc", 0.8077, 0.8374, 0.6595], ["O", 0.0789, 0.9888, 0.8105], ["O", 0.1808, 0.8373, 0.6365], ["O", 0.5133, 0.1463, 0.6926], ["Sc", 0.9698, 0.5495, 0.8326], ["Sr", 0.158, 0.156, 0.6734], ["Sc", 0.8827, 0.492, 0.7194], ["Sc", 0.992, 0.3421, 0.6648], ["O", 0.312, 0.9193, 0.8565], ["O", 0.0136, 0.437, 0.8024], ["O", 0.8173, 0.3396, 0.6889], ["O", 0.1634, 0.6114, 0.8577], ["O", 0.3361, 0.6671, 0.964], ["O", 0.5203, 0.0997, 0.9042], ["Sc", 0.3105, 0.7595, 0.8311], ["O", 0.6592, 0.8377, 0.6332], ["O", 0.3281, 0.3905, 0.6995], ["O", 0.125, 0.4864, 0.9128], ["O", 0.0105, 0.5086, 0.6366], ["O", 0.9768, 0.9903, 0.6373], ["Sc", 0.2461, 0.4614, 0.8813], ["O", 0.7386, 0.5581, 0.7335], ["O", 0.3401, 0.6744, 0.6369], ["O", 0.546, 0.6824, 0.6829], ["Sc", 0.1585, 0.5998, 0.7739], ["O", 0.9737, 0.7325, 0.8545], ["Sc", 0.336, 0.0062, 0.9347], ["O", 0.1704, 0.8388, 0.9627], ["Sc", 0.0078, 0.0741, 0.7781], ["O", 0.1625, 0.5111, 0.6855], ["O", 0.9952, 0.4927, 0.9641], ["O", 0.1819, 0.9651, 0.693], ["Sc", 0.179, 0.4044, 0.724], ["O", 0.1338, 0.7523, 0.7452], ["Sc", 0.3393, 0.3623, 0.9373], ["Sc", 0.8881, 0.2977, 0.7726], ["O", 0.6864, 0.4432, 0.9073], ["O", 0.8425, 0.6709, 0.9652], ["Sc", 0.1853, 0.9139, 0.7765], ["O", 0.8592, 0.6023, 0.7986], ["O", 0.7029, 0.6791, 0.8447], ["O", 0.5052, 0.5159, 0.9626], ["O", 0.5219, 0.5129, 0.7873], ["Sc", 0.6993, 0.2868, 0.8886], ["Sc", 0.0162, 0.296, 0.9317], ["Sc", 0.5935, 0.71, 0.9294], ["O", 0.8621, 0.8843, 0.703], ["Sc", 0.1387, 0.6727, 0.6652], ["O", 0.3112, 0.6231, 0.7416], ["Sc", 0.6885, 0.4846, 0.7746], ["Sc", 0.6726, 0.0505, 0.9381], ["O", 0.3298, 0.1517, 0.6375], ["Sr", 0.1942, 0.1115, 0.8624], ["O", 0.7079, 0.3039, 0.7593], ["O", 0.8208, 0.2332, 0.9116], ["O", 0.8514, 0.1682, 0.9645], ["O", 0.8106, 0.6729, 0.6382]]}, "structure_after_r2scan": {"lattice_angstrom": [[9.228, 5.328, 0.0], [-9.228, 5.328, 0.0], [0.0, 0.0, 45.647]], "sites_fractional": [["Si", 0.9993, 0.5009, 0.6003], ["Si", 0.1669, 0.8331, 0.6005], ["Si", 0.9965, 0.9994, 0.601], ["Si", 0.1654, 0.3339, 0.6011], ["Si", 0.3333, 0.6667, 0.6002], ["Si", 0.3325, 0.1641, 0.6017], ["Si", 0.497, 0.4965, 0.6002], ["Si", 0.663, 0.8327, 0.5975], ["Si", 0.4991, 0.9992, 0.5997], ["Si", 0.6639, 0.3314, 0.6007], ["Si", 0.8291, 0.668, 0.6017], ["Si", 0.8335, 0.1695, 0.5995], ["C", 0.1661, 0.6665, 0.5868], ["C", 0.3327, 0.9994, 0.5867], ["C", 0.1656, 0.1664, 0.5881], ["C", 0.3316, 0.4992, 0.5869], ["C", 0.4967, 0.8331, 0.5857], ["C", 0.4978, 0.3308, 0.5869], ["C", 0.6638, 0.6647, 0.5862], ["C", 0.8325, 0.0013, 0.5862], ["C", 0.6653, 0.166, 0.5864], ["C", 0.8315, 0.501, 0.5879], ["C", 0.9987, 0.833, 0.5877], ["C", 0.0007, 0.335, 0.5865], ["Si", 0.1666, 0.6665, 0.5453], ["Si", 0.3333, 0.0, 0.5453], ["Si", 0.1666, 0.1666, 0.5459], ["Si", 0.3328, 0.4997, 0.5454], ["Si", 0.4989, 0.8332, 0.5447], ["Si", 0.4994, 0.3325, 0.5455], ["Si", 0.6662, 0.6656, 0.5451], ["Si", 0.8336, 0.0006, 0.545], ["Si", 0.6661, 0.1664, 0.5451], ["Si", 0.8329, 0.5004, 0.5458], ["Si", 0.9996, 0.8331, 0.5457], ["Si", 0.0005, 0.3338, 0.5452], ["C", 0.1667, 0.5, 0.5315], ["C", 0.3333, 0.8333, 0.5315], ["C", 0.1667, 1.0, 0.5315], ["C", 0.3333, 0.3333, 0.5315], ["C", 0.5, 0.6667, 0.5315], ["C", 0.5, 0.1667, 0.5315], ["C", 0.6667, 0.5, 0.5315], ["C", 0.8333, 0.8333, 0.5315], ["C", 0.6667, 1.0, 0.5315], ["C", 0.8333, 0.3333, 0.5315], ["C", 0.0, 0.6667, 0.5315], ["C", 0.0, 0.1667, 0.5315], ["Si", 0.1667, 0.5, 0.49], ["Si", 0.3333, 0.8333, 0.49], ["Si", 0.1667, 1.0, 0.49], ["Si", 0.3333, 0.3333, 0.49], ["Si", 0.5, 0.6667, 0.49], ["Si", 0.5, 0.1667, 0.49], ["Si", 0.6667, 0.5, 0.49], ["Si", 0.8333, 0.8333, 0.49], ["Si", 0.6667, 1.0, 0.49], ["Si", 0.8333, 0.3333, 0.49], ["Si", 0.0, 0.6667, 0.49], ["Si", 0.0, 0.1667, 0.49], ["C", 0.1667, 0.6667, 0.4762], ["C", 0.3333, 0.0, 0.4762], ["C", 0.1667, 0.1667, 0.4762], ["C", 0.3333, 0.5, 0.4762], ["C", 0.5, 0.8333, 0.4762], ["C", 0.5, 0.3333, 0.4762], ["C", 0.6667, 0.6667, 0.4762], ["C", 0.8333, 0.0, 0.4762], ["C", 0.6667, 0.1667, 0.4762], ["C", 0.8333, 0.5, 0.4762], ["C", 0.0, 0.8333, 0.4762], ["C", 0.0, 0.3333, 0.4762], ["Si", 0.1667, 0.6667, 0.4349], ["Si", 0.3333, 0.0, 0.4349], ["Si", 0.1667, 0.1667, 0.4349], ["Si", 0.3333, 0.5, 0.4349], ["Si", 0.5, 0.8333, 0.4349], ["Si", 0.5, 0.3333, 0.4349], ["Si", 0.6667, 0.6667, 0.4349], ["Si", 0.8333, 0.0, 0.4349], ["Si", 0.6667, 0.1667, 0.4349], ["Si", 0.8333, 0.5, 0.4349], ["Si", 0.0, 0.8333, 0.4349], ["Si", 0.0, 0.3333, 0.4349], ["C", 1.0, 0.5, 0.4212], ["C", 0.1667, 0.8333, 0.4212], ["C", 0.0, 0.0, 0.4212], ["C", 0.1667, 0.3333, 0.4212], ["C", 0.3333, 0.6667, 0.4212], ["C", 0.3333, 0.1667, 0.4212], ["C", 0.5, 0.5, 0.4212], ["C", 0.6667, 0.8333, 0.4212], ["C", 0.5, 1.0, 0.4212], ["C", 0.6667, 0.3333, 0.4212], ["C", 0.8333, 0.6667, 0.4212], ["C", 0.8333, 0.1667, 0.4212], ["Si", 1.0, 0.5, 0.3797], ["Si", 0.1667, 0.8333, 0.3797], ["Si", 0.0, 0.0, 0.3797], ["Si", 0.1667, 0.3333, 0.3797], ["Si", 0.3333, 0.6667, 0.3797], ["Si", 0.3333, 0.1667, 0.3797], ["Si", 0.5, 0.5, 0.3797], ["Si", 0.6667, 0.8333, 0.3797], ["Si", 0.5, 1.0, 0.3797], ["Si", 0.6667, 0.3333, 0.3797], ["Si", 0.8333, 0.6667, 0.3797], ["Si", 0.8333, 0.1667, 0.3797], ["C", 0.1667, 0.6667, 0.3659], ["C", 0.3333, 0.0, 0.3659], ["C", 0.1667, 0.1667, 0.3659], ["C", 0.3333, 0.5, 0.3659], ["C", 0.5, 0.8333, 0.3659], ["C", 0.5, 0.3333, 0.3659], ["C", 0.6667, 0.6667, 0.3659], ["C", 0.8333, 0.0, 0.3659], ["C", 0.6667, 0.1667, 0.3659], ["C", 0.8333, 0.5, 0.3659], ["C", 0.0, 0.8333, 0.3659], ["C", 0.0, 0.3333, 0.3659], ["H", 0.1667, 0.6667, 0.3425], ["H", 0.3333, 0.0, 0.3425], ["H", 0.1667, 0.1667, 0.3425], ["H", 0.3333, 0.5, 0.3425], ["H", 0.5, 0.8333, 0.3425], ["H", 0.5, 0.3333, 0.3425], ["H", 0.6667, 0.6667, 0.3425], ["H", 0.8333, 0.0, 0.3425], ["H", 0.6667, 0.1667, 0.3425], ["H", 0.8333, 0.5, 0.3425], ["H", 0.0, 0.8333, 0.3425], ["H", 0.0, 0.3333, 0.3425], ["Si", 0.9984, 0.4973, 0.0011], ["Si", 0.1671, 0.8332, 0.9996], ["Si", 0.0, 0.9991, 0.9989], ["Si", 0.1693, 0.3339, 0.0006], ["Si", 0.3362, 0.6661, 0.9997], ["Si", 0.3347, 0.1677, 0.998], ["Si", 0.5029, 0.5024, 0.9996], ["Si", 0.6683, 0.8373, 0.0001], ["Si", 0.4998, 0.9993, 0.0], ["Si", 0.6666, 0.3304, 1.0], ["Si", 0.8351, 0.6673, 0.0015], ["Si", 0.8372, 0.1661, 0.0006], ["C", 0.1674, 0.6664, 0.0131], ["C", 0.3336, 0.0011, 0.0127], ["C", 0.1681, 0.166, 0.0128], ["C", 0.3357, 0.5001, 0.0139], ["C", 0.5002, 0.8338, 0.0138], ["C", 0.5002, 0.3332, 0.0128], ["C", 0.668, 0.6689, 0.0134], ["C", 0.8357, 0.0001, 0.0141], ["C", 0.668, 0.1648, 0.0136], ["C", 0.8328, 0.4987, 0.0144], ["C", 0.0022, 0.8341, 0.0138], ["C", 0.0024, 0.3335, 0.014], ["Si", 0.1668, 0.6668, 0.0549], ["Si", 0.3332, 0.0004, 0.0547], ["Si", 0.1671, 0.1663, 0.0546], ["Si", 0.3338, 0.5, 0.0551], ["Si", 0.5, 0.8334, 0.055], ["Si", 0.4995, 0.333, 0.0546], ["Si", 0.6665, 0.667, 0.055], ["Si", 0.8337, 0.9998, 0.0551], ["Si", 0.6668, 0.166, 0.055], ["Si", 0.833, 0.4996, 0.0554], ["Si", 0.0006, 0.8337, 0.0551], ["Si", 0.0004, 0.3332, 0.0553], ["C", 0.1667, 0.5, 0.0688], ["C", 0.3333, 0.8333, 0.0688], ["C", 0.1667, 1.0, 0.0688], ["C", 0.3333, 0.3333, 0.0688], ["C", 0.5, 0.6667, 0.0688], ["C", 0.5, 0.1667, 0.0688], ["C", 0.6667, 0.5, 0.0688], ["C", 0.8333, 0.8333, 0.0688], ["C", 0.6667, 1.0, 0.0688], ["C", 0.8333, 0.3333, 0.0688], ["C", 0.0, 0.6667, 0.0688], ["C", 0.0, 0.1667, 0.0688], ["Si", 0.1667, 0.5, 0.1103], ["Si", 0.3333, 0.8333, 0.1103], ["Si", 0.1667, 1.0, 0.1103], ["Si", 0.3333, 0.3333, 0.1103], ["Si", 0.5, 0.6667, 0.1103], ["Si", 0.5, 0.1667, 0.1103], ["Si", 0.6667, 0.5, 0.1103], ["Si", 0.8333, 0.8333, 0.1103], ["Si", 0.6667, 1.0, 0.1103], ["Si", 0.8333, 0.3333, 0.1103], ["Si", 0.0, 0.6667, 0.1103], ["Si", 0.0, 0.1667, 0.1103], ["C", 0.1667, 0.6667, 0.1241], ["C", 0.3333, 0.0, 0.1241], ["C", 0.1667, 0.1667, 0.1241], ["C", 0.3333, 0.5, 0.1241], ["C", 0.5, 0.8333, 0.1241], ["C", 0.5, 0.3333, 0.1241], ["C", 0.6667, 0.6667, 0.1241], ["C", 0.8333, 0.0, 0.1241], ["C", 0.6667, 0.1667, 0.1241], ["C", 0.8333, 0.5, 0.1241], ["C", 0.0, 0.8333, 0.1241], ["C", 0.0, 0.3333, 0.1241], ["Si", 0.1667, 0.6667, 0.1655], ["Si", 0.3333, 0.0, 0.1655], ["Si", 0.1667, 0.1667, 0.1655], ["Si", 0.3333, 0.5, 0.1655], ["Si", 0.5, 0.8333, 0.1655], ["Si", 0.5, 0.3333, 0.1655], ["Si", 0.6667, 0.6667, 0.1655], ["Si", 0.8333, 0.0, 0.1655], ["Si", 0.6667, 0.1667, 0.1655], ["Si", 0.8333, 0.5, 0.1655], ["Si", 0.0, 0.8333, 0.1655], ["Si", 0.0, 0.3333, 0.1655], ["C", 1.0, 0.5, 0.1792], ["C", 0.1667, 0.8333, 0.1792], ["C", 0.0, 0.0, 0.1792], ["C", 0.1667, 0.3333, 0.1792], ["C", 0.3333, 0.6667, 0.1792], ["C", 0.3333, 0.1667, 0.1792], ["C", 0.5, 0.5, 0.1792], ["C", 0.6667, 0.8333, 0.1792], ["C", 0.5, 1.0, 0.1792], ["C", 0.6667, 0.3333, 0.1792], ["C", 0.8333, 0.6667, 0.1792], ["C", 0.8333, 0.1667, 0.1792], ["Si", 1.0, 0.5, 0.2206], ["Si", 0.1667, 0.8333, 0.2206], ["Si", 0.0, 0.0, 0.2206], ["Si", 0.1667, 0.3333, 0.2206], ["Si", 0.3333, 0.6667, 0.2206], ["Si", 0.3333, 0.1667, 0.2206], ["Si", 0.5, 0.5, 0.2206], ["Si", 0.6667, 0.8333, 0.2206], ["Si", 0.5, 1.0, 0.2206], ["Si", 0.6667, 0.3333, 0.2206], ["Si", 0.8333, 0.6667, 0.2206], ["Si", 0.8333, 0.1667, 0.2206], ["C", 0.1667, 0.6667, 0.2345], ["C", 0.3333, 0.0, 0.2345], ["C", 0.1667, 0.1667, 0.2345], ["C", 0.3333, 0.5, 0.2345], ["C", 0.5, 0.8333, 0.2345], ["C", 0.5, 0.3333, 0.2345], ["C", 0.6667, 0.6667, 0.2345], ["C", 0.8333, 0.0, 0.2345], ["C", 0.6667, 0.1667, 0.2345], ["C", 0.8333, 0.5, 0.2345], ["C", 0.0, 0.8333, 0.2345], ["C", 0.0, 0.3333, 0.2345], ["H", 0.1667, 0.6667, 0.2579], ["H", 0.3333, 0.0, 0.2579], ["H", 0.1667, 0.1667, 0.2579], ["H", 0.3333, 0.5, 0.2579], ["H", 0.5, 0.8333, 0.2579], ["H", 0.5, 0.3333, 0.2579], ["H", 0.6667, 0.6667, 0.2579], ["H", 0.8333, 0.0, 0.2579], ["H", 0.6667, 0.1667, 0.2579], ["H", 0.8333, 0.5, 0.2579], ["H", 0.0, 0.8333, 0.2579], ["H", 0.0, 0.3333, 0.2579], ["Sc", 0.9795, 0.8361, 0.9363], ["Sc", 0.2844, 0.3998, 0.8033], ["O", 0.6593, 0.3212, 0.6364], ["O", 0.0071, 0.2208, 0.6998], ["Sc", 0.1699, 0.6386, 0.9403], ["O", 0.4867, 0.4849, 0.6359], ["O", 0.5654, 0.9246, 0.7298], ["O", 0.7072, 0.0063, 0.6784], ["Sc", 0.8195, 0.4952, 0.9426], ["Sc", 0.5179, 0.8343, 0.6645], ["Sc", 0.1365, 0.7664, 0.8835], ["O", 0.5949, 0.8645, 0.9106], ["Sr", 0.5703, 0.6733, 0.7359], ["Sc", 0.5746, 0.6986, 0.8183], ["Sc", 0.3424, 0.8157, 0.728], ["O", 0.998, 0.9901, 0.9633], ["O", 0.3804, 0.002, 0.7555], ["O", 0.42, 0.5198, 0.908], ["Sc", 0.6694, 0.1703, 0.6624], ["O", 0.1711, 0.7494, 0.8016], ["O", 0.1641, 0.3399, 0.6378], ["O", 0.6656, 0.8497, 0.9644], ["O", 0.0446, 0.9452, 0.7532], ["O", 0.7915, 0.348, 0.8499], ["Sc", 0.8229, 0.0378, 0.714], ["O", 0.6723, 0.3303, 0.9646], ["O", 0.1562, 0.9506, 0.9069], ["O", 0.5061, 0.8028, 0.8457], ["O", 0.3014, 0.8012, 0.9121], ["O", 0.4962, 0.0017, 0.9637], ["O", 0.9902, 0.6563, 0.9167], ["O", 0.2637, 0.3499, 0.8448], ["Sc", 0.7744, 0.6156, 0.8819], ["O", 0.8399, 0.1894, 0.6352], ["O", 0.1745, 0.3339, 0.9643], ["O", 0.7616, 0.8245, 0.7959], ["O", 0.5021, 0.9976, 0.6366], ["O", 0.3319, 0.8146, 0.6844], ["O", 0.9656, 0.637, 0.6935], ["Sc", 0.016, 0.8228, 0.7169], ["Sc", 0.3527, 0.5113, 0.6629], ["Sc", 0.3358, 0.9982, 0.665], ["Sc", 0.5672, 0.1126, 0.7354], ["O", 0.0175, 0.4357, 0.7434], ["O", 0.1075, 0.2516, 0.7797], ["O", 0.1706, 0.2566, 0.9058], ["Sc", 0.881, 0.7546, 0.8199], ["O", 0.3375, 0.1702, 0.9608], ["O", 0.3398, 0.6112, 0.8016], ["Sr", 0.6522, 0.4806, 0.6719], ["Sc", 0.4696, 0.8957, 0.8835], ["O", 0.7793, 0.7411, 0.9134], ["O", 0.8372, 0.0842, 0.7573], ["Sc", 0.81, 0.8444, 0.6587], ["O", 0.065, 0.9602, 0.8122], ["O", 0.1774, 0.832, 0.6365], ["O", 0.5108, 0.1298, 0.6931], ["Sc", 0.9579, 0.5142, 0.8339], ["Sr", 0.1618, 0.1534, 0.6735], ["Sc", 0.8698, 0.4696, 0.7219], ["Sc", 0.9897, 0.3355, 0.6635], ["O", 0.3074, 0.9015, 0.8568], ["O", 0.0293, 0.4383, 0.802], ["O", 0.8154, 0.3287, 0.6894], ["O", 0.1587, 0.5942, 0.8588], ["O", 0.3358, 0.6626, 0.9641], ["O", 0.5205, 0.0846, 0.9044], ["Sc", 0.3038, 0.741, 0.8315], ["O", 0.6564, 0.8338, 0.633], ["O", 0.3287, 0.3896, 0.6988], ["O", 0.1159, 0.4683, 0.9139], ["O", 0.0071, 0.5045, 0.6365], ["O", 0.9801, 0.9937, 0.637], ["Sc", 0.2426, 0.4497, 0.8829], ["O", 0.728, 0.5418, 0.735], ["O", 0.3415, 0.6709, 0.6366], ["O", 0.5429, 0.6773, 0.6826], ["Sc", 0.1618, 0.5988, 0.7736], ["O", 0.9568, 0.6953, 0.856], ["Sc", 0.3374, 0.9969, 0.935], ["O", 0.1688, 0.8339, 0.9628], ["Sc", 0.9652, 0.0239, 0.7811], ["O", 0.1621, 0.5085, 0.684], ["O", 0.9912, 0.4911, 0.9648], ["O", 0.1758, 0.9537, 0.6927], ["Sc", 0.1784, 0.4122, 0.72], ["O", 0.1345, 0.7483, 0.7451], ["Sc", 0.3358, 0.3488, 0.9385], ["Sc", 0.913, 0.2842, 0.7732], ["O", 0.705, 0.4302, 0.9042], ["O", 0.841, 0.6663, 0.9655], ["Sc", 0.1854, 0.9094, 0.7765], ["O", 0.8479, 0.5737, 0.8], ["O", 0.6941, 0.6591, 0.8454], ["O", 0.5018, 0.5081, 0.9633], ["O", 0.5067, 0.4845, 0.789], ["Sc", 0.7073, 0.2611, 0.8877], ["Sc", 0.0124, 0.2739, 0.9319], ["Sc", 0.5825, 0.6945, 0.9319], ["O", 0.8605, 0.8757, 0.7024], ["Sc", 0.1281, 0.6681, 0.6654], ["O", 0.311, 0.618, 0.7407], ["Sc", 0.6772, 0.4599, 0.7755], ["Sc", 0.6704, 0.0302, 0.9388], ["O", 0.3292, 0.1481, 0.6376], ["Sr", 0.1924, 0.1016, 0.863], ["O", 0.7229, 0.2979, 0.7583], ["O", 0.8204, 0.1942, 0.9099], ["O", 0.8469, 0.1647, 0.9649], ["O", 0.8161, 0.6782, 0.6378]]}, "definitions": "The barrier for holes is the channel's valence edge less the insulator's, and that for electrons is the insulator's conduction edge less the channel's. By our own rule, the glass's valence edge passes over one filled level for every 20 anions, which in oxides usually puts it 0.2 to 0.7 eV under the highest, and with nitrogen can put it further. Its conduction edge passes over up to as many empty levels that are spread over fewer than ten atoms.", "run_times": ["r²SCAN and HSE06 on the channel's crystal (8 atoms): 8 s on 16 vCPUs (Intel Xeon).", "melt, quench and vibrations of the glass with PET-MAD, 6 runs (103 atoms): 1,212 to 1,484 s each on 4 vCPUs (Intel Xeon).", "r²SCAN relaxation of the glass in the DFT code, 6 runs (103 atoms): 167 to 566 s each on 16 vCPUs (AMD EPYC, Intel Xeon).", "levels of the glass in the DFT code, once with HSE06 and twice with dielectric-dependent PBE0, 6 runs (103 atoms): 235 to 528 s each on 16 vCPUs (AMD EPYC, Intel Xeon).", "melt and quench of the insulator on the channel with PET-MAD, 10 runs (278 atoms): 946 to 2,512 s each on 16 vCPUs (AMD EPYC, Intel Xeon).", "r²SCAN relaxation of the stack in the DFT code, 10 runs (374 atoms): 227 to 465 s each on 16 vCPUs (AMD EPYC, Intel Xeon)."]}